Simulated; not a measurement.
{"formula": "CuClF", "space_group": "Pmmn", "property": "magnetic ground state among collinear orders", "method": {"name": "r²SCAN+rVV10", "program": "dft", "known_error": "On insulators without a U in our tests, it told rightly whether a magnet has a net moment or is an antiferromagnet in 124 of 135, missed measured ordered moments by 0.4 μB on average, and gave an order to 9 of 22 that really have none. Its competing phases and elements may have used any of our builds. Put on one zero, their energies agreed within 0.13 meV per atom in nine of ten, but about one magnetic run in fifty ended in another state."}, "notes": ["The moments are spins alone, and a site's is that within a sphere whose radius is about 0.4 of its atom's shortest bond.", "Without a U, the gap in r²SCAN+rVV10 of a compound with moments on an open d shell can be several times too narrow."], "caution": "Some of these results are doubtful; see the notes after them.", "values": {"magnetic_order": "antiferromagnetic", "kind_of_order_is_decided_in_this_method": true, "net_moment_μB_per_formula_unit": 0.0, "site_moments_μB": {"Cu": [0.64, -0.64], "Cl": [0.19, -0.19, 0.0], "F": [0.08, -0.08, 0.0]}, "list_of_orders": [{"order": "the ground state's order (spins opposed in half of the Cu–Cu pairs at 3.15 Å, half at 3.40 Å, all at 4.26 Å and half at 6.20 Å)", "energy_meV_per_magnetic_atom": -6.8}, {"order": "spins opposed in none of the Cu–Cu pairs at 3.15 Å, none at 3.40 Å, none at 4.26 Å and all at 6.20 Å", "energy_meV_per_magnetic_atom": -0.9}, {"order": "parallel spins", "energy_meV_per_magnetic_atom": 0}, {"order": "spins opposed in none of the Cu–Cu pairs at 3.15 Å, half at 3.40 Å, all at 4.26 Å and half at 6.20 Å", "energy_meV_per_magnetic_atom": 1.4}, {"order": "spins opposed in all of the Cu–Cu pairs at 3.15 Å, half at 3.40 Å, all at 4.26 Å and half at 6.20 Å", "energy_meV_per_magnetic_atom": 4.9}]}, "structure": {"origin_choice": 2, "cell": {"a": 3.142, "b": 4.279, "c": 7.753}, "sites": [["Cu", "2a", 0.25, 0.25, 0.137], ["Cl", "2b", 0.25, 0.75, 0.662], ["F", "2b", 0.25, 0.75, 0.0289]], "relaxed_in": "r²SCAN+rVV10", "starting_structure": "a calculated one from the Alexandria database"}, "ground_state": {"method": "r²SCAN+rVV10", "program": "dft", "energy_above_hull_meV_per_atom": 54}, "notes_on_the_results": {"notes": ["By their coarse meshes of k-points, the list's energies can be several meV off.", "Spins are opposed in half of the Cu–Cu pairs at 3.14 Å and in half at 3.40 Å.", "This is the lowest state found from nine collinear starts. The list's distances and energies, per Cu, are from rougher runs with fewer k-points, on the structure relaxed from parallel spins. With the two compared states relaxed and with the full k-points, this state lies 7.7 meV per Cu below parallel spins. The list leaves out further states, from +2.6 up.", "In its magnetic order, a distortion shifts atoms by up to 0.03 Å, which is averaged out in the structure that is given."]}}